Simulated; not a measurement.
{"formula": "Ni9Pt2Cu", "space_group": "P4/mmm", "property": "magnetic ground state among collinear orders", "method": {"name": "r²SCAN", "program": "dft", "known_error": "On metals of V to Ni other than oxides and halides in our tests, it told rightly whether a magnet has a net moment or is an antiferromagnet in 82 of 96, made strong magnets' net moments 14% too large on average, and gave moments to 13 of 22 that have no magnetic order. Its competing phases and elements may have used any of our builds. Put on one zero, their energies agreed within 0.13 meV per atom in nine of ten, but about one magnetic run in fifty ended in another state."}, "notes": ["The moments are spins alone, and a site's is that within a sphere whose radius is about 0.4 of its atom's shortest bond.", "A label such as Ni1 counts that element's sites, in the structure's order.", "The values with spin–orbit coupling rest on a further run, with no atom moved and the spins started along c. All the others leave it out.", "Moments that are too large can reverse the polarisation's sign, as they do in iron.", "In our tests r²SCAN made most magnetic metals' net moments too large, a few by over half. A weak moment can be several times too large, and even a large one may not be real."], "caution": "Some of these results are doubtful; see the notes after them.", "structure": {"cell": {"a": 3.6, "c": 10.646}, "sites": [["Ni", "1a", 0, 0, 0], ["Ni", "2e", 0, 0.5, 0.5], ["Ni", "2g", 0, 0, 0.3293], ["Ni", "4i", 0, 0.5, 0.1588], ["Pt", "2h", 0.5, 0.5, 0.3285], ["Cu", "1c", 0.5, 0.5, 0]], "relaxed_in": "r²SCAN", "starting_structure": "a calculated one from the Alexandria database"}, "values": {"magnetic_order": "ferromagnetic", "kind_of_order_is_decided_in_this_method": true, "net_moment_μB_per_formula_unit": 7.41, "magnetisation_T": 0.63, "site_moments_μB": {"Ni1": 0.71, "Ni2": 0.9, "Ni3": 0.84, "Ni4": 0.77, "Pt": 0.37}, "spin_polarisation_at_fermi_level_percent": -72, "with_spin_orbit": {"sizes_of_spin_moments_μB": {"Ni": {"from": 0.72, "to": 0.91}, "Pt": 0.37}, "net_spin_moment_μB_per_formula_unit": 7.51}, "without_it_on_the_same_k_points": {"sizes_of_spin_moments_μB": {"Ni": {"from": 0.74, "to": 0.93}, "Pt": 0.38}, "net_spin_moment_μB_per_formula_unit": 7.68}, "list_of_orders": [{"order": "parallel spins", "energy_meV_per_magnetic_atom": 0}, {"order": "spins opposed in half of the Ni1–Ni4 pairs at 2.47 Å, none of the Ni2–Ni2 pairs at 2.54 Å and none of the Ni4–Pt pairs at 2.55 Å", "energy_meV_per_magnetic_atom": 23}, {"order": "spins opposed in none of the Ni1–Ni4 pairs at 2.47 Å, none of the Ni2–Ni2 pairs at 2.54 Å and all of the Ni4–Pt pairs at 2.55 Å (0.2 μB on Pt)", "energy_meV_per_magnetic_atom": 53}]}, "ground_state": {"method": "r²SCAN", "program": "dft", "energy_above_hull_meV_per_atom": 29}, "notes_on_the_results": {"notes": ["By their coarse meshes of k-points, the list's energies can be several meV off.", "The polarisation is averaged over about 0.1 eV, and is negative since it favours the minority spin.", "This is the lowest state found from 36 collinear starts. The list's distances and energies, per Ni, are from rougher runs with fewer k-points, on the structure relaxed from parallel spins. With the two compared states relaxed and with the full k-points, the best other state lies 18.1 meV per Ni higher. The list leaves out further states, from +81 up."]}}